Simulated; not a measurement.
{"film": "amorphous InGaZnO₄", "defect": "one H in an oxygen vacancy", "method": "Plane-wave PAW DFT in VASP 6.6.1, with the potentials In_d, Ga_d_GW, Zn, O and H, at 450 eV, in a periodic amorphous cell of about 72 metal atoms, made self-consistent at the one k-point (¼, ¼, ¼). Each run begins with a rough one in PBEsol, which in a charged cell gives a BRMIX warning, as it starts from neutral atoms. Every run is a single point at a structure that r²SCAN relaxed in our DFT code, in a cell that a learned potential had quenched. A defect's structure is a minimum from a search about one site. It needn't be the lowest there, nor its charge the stable one. The cell has one defect for about 100 O, and a uniform background cancels any charge. Its O are matched to the perfect film's by the least movement, which also names any vacant site, and a distance from the defect is from the nearest of that site and its H. r²SCAN and LAK are meta-GGAs, and HSE06 is a screened hybrid. A quadrupole coupling, as NMR sees it, is C_Q = eQV_zz/h, where V_zz is the largest principal value in size of the electric field gradient at the nucleus, with the atoms at rest and no spin. η is that tensor's asymmetry, from 0 to 1, and near 1 the sign of C_Q means little. Q is 2.85783 for ²H, −25.58 for ¹⁷O, 772 for ¹¹⁵In, 107 for ⁷¹Ga and 122 for ⁶⁷Zn, in mb (Pyykkö, Mol. Phys. 116, 1328, 2018), the last good to 8%. The cores are frozen, so their polarisation is left out. The atoms described are any H, any hydroxyl's O, the nearest metal to any H on metal and, where electrons are trapped, the nearby metal or pair of metals whose spheres gain most s electrons in r²SCAN. Beside an H, those must also match the metals that hold the electrons in our DFT code. If that leaves no O or no metal, the most changed one is added, which is that within 4 Å whose 1s level the defect moves most, up or down. In, Ga and Zn count as bonded to O within 2.65, 2.35 and 2.5 Å, and to H within 2.45, 2.2 and 2.25, and H to O within 1.3.", "film's_making": "The film is modelled by 8 cubic, periodic and stoichiometric cells of 168 atoms, with no surface and no hydrogen of their own. A learned potential cooled each from a melt, at 10 K/ps from 1,900 to 700 K, at no pressure. r²SCAN relaxed the cells to zero pressure, though a cube keeps a shear stress of about 1 GPa, and aged them: it put a vacancy (neutral, and +2) or a proton at each O, or a hydride beside each metal atom, relaxed, undid that and relaxed again, and kept any form that was over 0.04 eV lower with no O–O or metal–metal bond. A wider search can still find lower ones. A sputtered or ALD film isn't made so, and its structure may differ.", "known_errors": "Against PySCF's r²SCAN with all electrons in 11 small molecules, the gradients at In, Ga and Zn were on average 10 to 12% too small with the usual potentials, and 2 to 4% with semicore ones, which free the next s and p shells. With either they were about 4% too small at O, and 3% too large at H. In four cells of amorphous InGaZnO₄, semicore potentials raised In's by 10%, Ga's by 9% and Zn's by 4%. No value here is corrected for that. In five defects' cells with the usual potentials, a cutoff of 600 eV or four k-points moved an element's in r²SCAN by under 1% on average. No larger cell was tried, and no second code has repeated a film.", "lab_check": "Against seven measured couplings of Zn, Ga and O in crystalline oxides and hydroxides, r²SCAN's median miss was 20%, which misses our bar of 15%, LAK's 20% and HSE06's 18%. r²SCAN's were 20 to 26% too small at three Ga, 43% at the one Zn, and up to 17% too large at three O. With semicore potentials, which we tried afterwards, its median miss was 18%. We found none at In or H, or in a film.", "series": "Quadrupole couplings: single H atoms in oxygen vacancies in amorphous InGaZnO₄", "cell": {"name": "cell 2, site 83", "atoms_with_no_defect": "In24 Ga24 Zn24 O96", "side_Å": 12.93, "film's_density_g/cm³": 5.84}, "charge": "−1", "hydrogen_is": "H on metal", "metals_about_the_vacant_site_in_the_perfect_film": "InGaZn2", "atoms_within_4_Å_of_the_defect_or_described_below,_by_their_numbers_in_this_cell,_xyz_in_Å": "the vacant site: 0.99 -0.02 -0.60; H 167: 0.00 0.00 0.00; Ga 42: 0.48 1.08 1.00; In 2: 1.93 -1.81 -0.26; Zn 50: 2.88 0.14 -1.83; Zn 63: -0.59 1.46 -1.67; O 97: -0.15 2.58 0.06; O 157: -1.61 -0.08 -2.05; O 73: 0.46 -2.22 1.32; O 129: 2.74 1.96 -1.36; O 104: 2.19 1.28 1.63; O 96: -0.28 1.03 2.67; O 154: -1.91 -2.40 -0.58; O 144: -2.39 -1.02 1.85; Ga 34: -3.13 -1.16 0.17; O 110: 0.45 1.46 -3.55; O 124: 3.22 -1.28 1.69; O 164: 0.88 -3.27 -1.79; Zn 57: -2.19 0.69 2.60; Ga 27: -1.05 -3.20 0.85; In 19: -1.07 -2.21 -2.51; O 103: 4.49 -0.74 -1.07; O 109: 0.40 -1.52 -3.89; In 12: 3.56 2.48 0.52; O 78: 3.35 -0.90 -3.48; In 23: 2.13 -2.57 -3.32; O 158: -3.92 0.45 -0.23", "about_this_form": ["A wider search in r²SCAN has since found a lower form at this site and charge.", "In r²SCAN this form's highest filled level lies over the conduction edge or within 0.3 eV of it, so in a larger cell the band may take its electrons.", "Its H is bonded as at charge +1, and metals nearby trap the two further electrons. Except in Ga-rich films with no In, such forms nearly always lie over their site's form at +1 in HSE06, even with the Fermi level at the conduction edge."], "nuclei": [{"nucleus": "²H of atom 167", "is": "an H on metal", "neighbours_(and_how_many_O_each_metal_has)": "Ga at 1.55 Å (3 O); nearest O at 2.58 and 2.61 Å", "C_Q_MHz": {"r²SCAN": 0.075, "LAK": 0.079, "HSE06": 0.076}, "η": {"r²SCAN": 0.14, "LAK": 0.14, "HSE06": 0.14}}, {"nucleus": "¹⁷O of atom 103", "is": "the most changed O within 4 Å", "neighbours_(and_how_many_O_each_metal_has)": "Ga at 1.79 Å (4 O), Zn at 1.98 Å (3 O), In at 2.11 Å (6 O)", "from_the_defect_Å": 3.61, "in_the_perfect_film": "Ga at 1.84 Å (4 O), Zn at 2.12 Å (4 O), In at 2.16 Å (6 O), In at 2.30 Å (6 O)", "moved_from_there_Å": 0.83, "in_the_perfect_film_in_r²SCAN": {"C_Q_MHz": -3.06, "η": 0.93}, "C_Q_MHz": {"r²SCAN": 4.54, "LAK": 4.19, "HSE06": 4.74}, "η": {"r²SCAN": 0.78, "LAK": 0.83, "HSE06": 0.82}}, {"nucleus": "⁷¹Ga of atom 42", "is": "the nearest metal to an H on metal", "neighbours": "O at 1.83, 1.83 and 1.88 Å; H at 1.55 Å; nearest metal Zn at 2.90 Å", "from_the_defect_Å": 1.55, "in_the_perfect_film": "O at 1.85, 1.85, 1.85 and 1.86 Å; nearest metal Zn at 2.82 Å", "moved_from_there_Å": 0.27, "in_the_perfect_film_in_r²SCAN": {"C_Q_MHz": 20.7, "η": 0.53}, "C_Q_MHz": {"r²SCAN": -26.9, "LAK": -26.7, "HSE06": -27.6}, "η": {"r²SCAN": 0.08, "LAK": 0.08, "HSE06": 0.07}}, {"nucleus": "¹¹⁵In of atom 2", "is": "a metal with a share of the trapped electrons", "neighbours": "O at 2.19, 2.33, 2.37 and 2.40 Å; nearest metal Zn at 2.68 Å", "from_the_defect_Å": 2.04, "in_the_perfect_film": "O at 2.16, 2.16, 2.17, 2.21, 2.22 and 2.23 Å; nearest metal Zn at 3.10 Å", "moved_from_there_Å": 0.16, "s_electrons_gained_in_r²SCAN": 0.29, "in_the_perfect_film_in_r²SCAN": {"C_Q_MHz": 73, "η": 0.93}, "C_Q_MHz": {"r²SCAN": -314, "LAK": -331, "HSE06": -330}, "η": {"r²SCAN": 0.15, "LAK": 0.13, "HSE06": 0.13}}, {"nucleus": "⁶⁷Zn of atom 50", "is": "a metal with a share of the trapped electrons", "neighbours": "O at 1.89, 1.98 and 2.00 Å; nearest metal In at 2.68 Å", "from_the_defect_Å": 2.27, "in_the_perfect_film": "O at 1.87, 1.99, 2.12 and 2.19 Å; nearest metal In at 3.10 Å", "moved_from_there_Å": 0.56, "s_electrons_gained_in_r²SCAN": 0.06, "in_the_perfect_film_in_r²SCAN": {"C_Q_MHz": -31.4, "η": 0.37}, "C_Q_MHz": {"r²SCAN": -24.9, "LAK": -24.8, "HSE06": -25.6}, "η": {"r²SCAN": 0.4, "LAK": 0.34, "HSE06": 0.34}}], "other_atoms_within_4_Å": {"columns": "the atom (and its neighbours), its distance from the defect in Å, C_Q in MHz in the perfect film in r²SCAN, the same here in r²SCAN, LAK and HSE06, and η here in r²SCAN", "rows": ["Zn 63 (4 O, was 5 O) 2.30 -17.8 -28.6 -29.0 -29.6 0.95", "O 97 (InGaZn2) 2.58 -2.71 2.80 2.64 2.94 0.19", "O 157 (In2Zn) 2.61 3.83 4.73 4.44 4.92 0.12", "O 73 (InGa2) 2.62 4.86 5.30 5.00 5.42 0.23", "O 129 (In2Zn, was In3Zn) 2.75 1.29 1.95 1.72 2.09 0.92", "O 104 (InGa2, was InGa2Zn) 2.85 3.63 5.19 4.90 5.39 0.58", "O 96 (Ga2Zn) 2.87 -4.85 -3.86 -3.70 -3.99 0.97", "O 154 (InGa2) 3.12 5.12 5.40 5.05 5.61 0.29", "O 144 (InGaZn) 3.19 3.85 3.81 3.51 3.98 0.82", "Ga 34 (4 O) 3.34 -16.5 -17.2 -17.3 -18.1 0.52", "O 110 (Ga2Zn) 3.35 4.42 4.56 4.31 4.69 0.53", "O 124 (InGa3, was InGa2) 3.44 3.22 -2.08 -2.05 -2.10 0.88", "O 164 (In4) 3.46 -2.32 -1.82 -1.72 1.86 0.94", "Zn 57 (4 O) 3.47 -22.9 -21.6 -21.8 -22.8 0.37", "Ga 27 (4 O) 3.48 16.6 15.6 15.6 16.2 0.50", "In 19 (6 O) 3.51 -159 -142 -141 -148 0.56", "O 109 (In2Ga) 3.67 5.23 5.40 5.03 5.63 0.62", "In 12 (6 O) 3.76 -150 96 94 103 0.95", "O 78 (In2Zn2) 3.82 2.96 2.07 1.98 2.06 0.29", "In 23 (5 O) 3.90 -164 157 155 164 0.56", "O 158 (GaZn2) 3.96 5.93 5.45 5.05 5.63 0.85"]}, "run_times": ["r²SCAN ground state, with core levels and field gradients, in VASP, 2 runs (168 atoms): 873 to 1,333 s each on 16 vCPUs (AMD EPYC).", "LAK ground state, with core levels and field gradients, in VASP (168 atoms): 1,099 s on 16 vCPUs (AMD EPYC).", "HSE06 ground state, with core levels and field gradients, in VASP (168 atoms): 2,430 s on 16 vCPUs (AMD EPYC)."]}